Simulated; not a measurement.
{"step": "RuCl2* + H* → RuCl* + HCl*", "face": "RuAl(110)", "about": "Part of a network of reactions for the thermal atomic layer deposition of RuAl on itself. The slab was cut from the crystal at rev-vdW-DF2's lattice (a = 2.993 Å), and is 6.3 Å thick, with its lowest 50% of atoms held and Al and Ru outermost. In rev-vdW-DF2 its surface energy is 42% above that of the lowest face that was tried, (100), at chemical potentials midway between those of the film's equilibria with its two neighbouring solids. In rev-vdW-DF2's tests of this slab with Cl, CO and an adatom, a finer k-mesh than the energies' moved an energy of adsorption by up to 0.007 eV (0.4%), a wider cell (where the site was the same) by 0.01 eV (0.6%), and more held layers by 0.05 eV (2.7%), where the percentages are of those energies' mean size. The clean slab has no moment in rev-vdW-DF2, but r²SCAN+rVV10 has a magnetic state that is 1 meV an atom lower, which isn't used.", "method": "Plane-wave PAW DFT in our DFT code. rev-vdW-DF2 made the structures and vibrations, from starts that learned potentials proposed, and r²SCAN+rVV10, optB88-vdW and RPBE are single points on those structures. optB88-vdW is close kin to rev-vdW-DF2, so their agreement shows little, and RPBE has no dispersion, so it binds large fragments too weakly. A star marks what is adsorbed. Each fragment is alone in its cell on a clean face, where a film that grows is crowded and rough. Energies are electronic, with no zero-point energy unless they say so. The slab is Al32Ru32, with its lowest 32 atoms held, in a cell of 1.01 nm² by 27.5 Å, with a dipole correction. Its k-mesh is 2×2 shifted for structures and 3×3 for energies, which are extrapolated from a Gaussian smearing of 0.2 eV. Each energy had a search for lower electronic states. rev-vdW-DF2's also tested for a magnet, and the other methods have spin only where it found one. Wavenumbers are with the slab held still, so by the reduced mass the stretch of a bond to one of its atoms is too low, by up to about half where that atom is much the lighter. Reactants and products are each at their lowest found, and apart, from runs that aren't among those timed here. Atoms count as bonded within 1.22 times the sum of their covalent radii plus 0.1 Å, and hollows of different stacking aren't told apart.", "search": "The learned potential PET-MAD began 108 scans and 240 guesses with the bonds half made, and refined the lowest, which it also tried at 72 other places. Another learned potential climbed from 32 copies of the lowest tops. DFT tried 3 of the lowest paths, and a lower one may exist. Moves between sites and conformers are taken to be faster than the step. One calculator jumped between all these structures, which is the likely cause of any warning on its trajectory's energy. This is a second and harder search, whose top is given in place of the first one's.", "known_errors": ["Against 15 barriers of small molecules on Ru, Rh, Ir and NiAl, derived from measurements (three are those of functionals that match molecular beams, one of them RPBE), the mean absolute error was 0.41 eV (46% of the mean size) in rev-vdW-DF2, 0.50 (55%) in r²SCAN+rVV10, 0.35 (39%) in optB88-vdW and 0.16 (18%) in RPBE. On average rev-vdW-DF2 put the 7 from the gas 0.56 eV (77%) too low, the 5 splittings on the surface 0.29 eV (31%) too low and the 3 recombinations 0.28 eV (22%) too high. In rev-vdW-DF2, 29 differences between them of over 0.2 eV (0.87 on average) were 58% off, and 86% had the right sign. So rev-vdW-DF2 missed our pass mark (0.2 eV and 25%, with differences under 50% off and 85% right in sign). RPBE met it. Trends between faces are barely tested. No measured case had a halogen, a precursor or a large ligand, or was on Mo or a silicide.", "In all 26 whole reactions that were checked against tabulated enthalpies (of metal halides, carbonyls and RuO₄), all four methods put the way from the gaseous precursor to the film too far uphill, by a mean 1.6 to 1.9 eV a molecule (47% to 57% of the mean size). Their spread doesn't show this error, and how it's shared among the steps is unknown.", "A random 162 steps were searched again on PET-MAD alone, about three times as hard and from another seed. In rev-vdW-DF2 its top was over 0.1 eV lower (about 14% of a typical barrier) in 24, and that much higher in 11. Only 10 of the lower ones were converged saddles that lead to the products, and those were at most 0.5 eV lower.", "As a test of the program alone, VASP made r²SCAN+rVV10 single points on the same structures for 1099 steps of smaller fragments without spin. Its barriers differed from our DFT code's by a mean 0.004 eV (0.6% of their mean size), and by at most 0.03."], "outcome": "The top is a saddle that was converged on DFT's forces, with a negative curvature along its mode. DFT relaxations from its two sides gave the structures before and after it. Those could stop at 0.05 eV/Å, so either may be a shelf and no true minimum. The saddle's mode hardly changes the reacting Ru–Cl or Cl–H distance, so it's mainly another motion, such as a turn, a slide or an approach to the slab.", "top_above_the_reactants_eV": {"r²SCAN+rVV10": 2.22, "optB88-vdW": 2.02, "RPBE": 1.88}, "reaction_energy_eV": {"rev-vdW-DF2": 1.39, "r²SCAN+rVV10": 1.62, "optB88-vdW": 1.36, "RPBE": 1.11, "range": "0.51 eV, 37% of their mean size (0.26 eV without RPBE)", "signs": "agree"}, "rates": {"about": "By transition-state theory, at kT/h over the highest in free energy of the top and the two sides, with no tunnelling, diffusion or count of equivalent paths. Where two fragments meet, a constant is per site, and is to be multiplied by both coverages. The adsorbate's atoms vibrate harmonically on a rigid slab, with imaginary modes and those under 50 cm⁻¹ raised to that, which understates the entropy of what is loosely bound.", "°C": [200, 300, 400], "forward": {"rev-vdW-DF2_zero_point_change_to_the_top_eV": -0.01, "rev-vdW-DF2_prefactor_over_the_top_at_300_°C_per_s": "1.0e+14", "log10_rate_constant_per_s": {"rev-vdW-DF2": [-8.1, -4.1, -1.4], "r²SCAN+rVV10": [-9.7, -5.4, -2.5], "optB88-vdW": [-7.5, -3.7, -1.0], "RPBE": [-6.0, -2.4, 0.1], "range": [3.7, 3.0, 2.6], "range_without_RPBE": [2.2, 1.7, 1.5]}}, "backward": {"rev-vdW-DF2_zero_point_change_to_the_top_eV": -0.03, "rev-vdW-DF2_prefactor_over_the_top_at_300_°C_per_s": "2.6e+12", "log10_rate_constant_per_s": {"rev-vdW-DF2": [5.4, 6.6, 7.5], "r²SCAN+rVV10": [6.3, 7.4, 8.1], "optB88-vdW": [5.6, 6.8, 7.7], "RPBE": [4.5, 5.9, 6.9], "range": [1.8, 1.5, 1.2], "range_without_RPBE": [0.9, 0.8, 0.6]}}}, "in_rev-vdW-DF2": {"apart": {"RuCl2*": "Ru to 1 Al and 2 Ru; Cl to 1 Ru; Cl to 1 Al and 1 Ru", "H*": "H to 2 Ru", "RuCl*": "Ru to 2 Al and 2 Ru", "HCl*": "Cl to 1 Ru"}, "along_the_path": {"before": {"eV_against_the_top_on_the_structures_mesh": -2.07, "parting_Ru1–Cl3_Å": 2.35, "forming_Cl3–H4_Å": 2.95, "bonded": "Ru to 1 Al and 2 Ru; Cl to 1 Ru; Cl to 1 Al and 1 Ru; H to 1 Al and 2 Ru"}, "top": {"eV_against_the_top_on_the_structures_mesh": 0.0, "parting_Ru1–Cl3_Å": 3.8, "forming_Cl3–H4_Å": 1.31, "bonded": "Ru to 2 Al and 2 Ru; Cl to 1 Ru (×2)"}, "after": {"eV_against_the_top_on_the_structures_mesh": 0.0, "parting_Ru1–Cl3_Å": 3.84, "forming_Cl3–H4_Å": 1.3, "bonded": "Ru to 2 Al and 2 Ru; Cl to 1 Ru (×2)"}}, "at_the_top": {"bonds_to_the_slab_Å": {"Ru1–Ru(s)": [2.27, 2.75], "Ru1–Al(s)": [2.35, 3.16], "Cl2–Ru(s)": [2.49], "Cl3–Ru(s)": [2.72]}, "own_bonds_Å": {"Ru1–Cl2": 2.31, "Cl3–H4": 1.31}, "bader_charge_e": -0.76, "bader_charges_e": {"Ru1": -0.28, "Cl2": -0.48, "Cl3": -0.29, "H4": 0.29}, "work_function_eV": {"clean": 4.91, "with_it": 4.69}, "d_band_centre_of_the_bonded_atoms_when_clean_eV": -0.83, "largest_move_of_a_slab_atom_Å": 0.25, "wavenumbers_cm-1": "125i 56 57 67 69 108 143 162 210 218 299 2555"}}, "run_times": ["a search for a fragment's poses with the learned potential PET-MAD (67 atoms): 512 s on 16 vCPUs (AMD EPYC).", "a search for a step's saddles with the learned potential PET-MAD (68 atoms): 3,066 s on 16 vCPUs (AMD EPYC).", "rev-vdW-DF2 search for a saddle and its ends in our DFT code, with the learned potential PET-MAD choosing the steps (68 atoms): 1,171 s on 16 vCPUs (AMD EPYC).", "rev-vdW-DF2 relaxation of a slab in our DFT code (64 atoms): 22 s on 16 vCPUs (AMD EPYC).", "rev-vdW-DF2 single point on a slab in our DFT code, with a search for lower electronic states, 3 runs (64 to 68 atoms): 58 to 372 s each on 16 vCPUs (AMD EPYC, Intel Xeon).", "r²SCAN+rVV10 single point on a slab in our DFT code, with a search for lower electronic states, 2 runs (64 to 68 atoms): 100 to 112 s each on 16 vCPUs (AMD EPYC).", "optB88-vdW single point on a slab in our DFT code, with a search for lower electronic states, 2 runs (64 to 68 atoms): 45 to 123 s each on 16 vCPUs (AMD EPYC, Intel Xeon).", "RPBE single point on a slab in our DFT code, with a search for lower electronic states, 2 runs (64 to 68 atoms): 26 to 65 s each on 16 vCPUs (AMD EPYC, Intel Xeon).", "searches for saddles and their ends with a learned potential, and not DFT (68 atoms): 16 s on one shared H100.", "rev-vdW-DF2 force constants of an adsorbate by finite differences in our DFT code (68 atoms): 236 s on 16 vCPUs (AMD EPYC)."]}